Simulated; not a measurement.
{"formula": "Sc2Ru3Cu", "space_group": "R-3m", "property": "relaxed structure and formation energy", "method": {"name": "r²SCAN", "program": "dft", "known_error": "On alloys and other crystals with few anions or none in our tests, it missed measured formation enthalpies by 0.05 eV per atom and volumes by 1.5% on average. Its competing phases and elements may have used any of our builds. Put on one zero, their energies agreed within 0.13 meV per atom in nine of ten, but about one magnetic run in fifty ended in another state."}, "notes": ["A learned potential took the relaxation's first steps, and DFT finished it. No distortion of lower symmetry was looked for, except any that an order of spins or orbitals brings, so the crystal may be unstable against one.", "The hull is built from a list of measured and predicted phases of these elements, in the same method. Most of those were relaxed by a learned potential and then loosely by DFT, which in a few left the potential's cell as it was.", "In our tests the cohesive energies of 22 transition metals missed by 0.4 eV per atom on average, and a compound carries its elements' errors in proportion.", "The states at the Fermi level are averaged over about 0.1 eV.", "The formation energy is relative to hcp Sc (ferromagnetic in r²SCAN, unlike the real metal; the moments lower that metal by about 40 meV per Sc atom), hcp Ru and fcc Cu.", "Our list of phases has no other structure of this formula, so none was compared.", "The calculation leaves out spin–orbit coupling, which is strong on Ru, and can change or remove the moments, and with them the order and any gap."], "caution": "Some of these results are doubtful; see the notes after them.", "values": {"formation_energy_eV_per_atom": -0.337, "energy_above_hull_meV_per_atom": 55, "cohesive_energy_eV_per_atom": 5.48, "band_gap_eV": 0.0, "states_at_fermi_level_per_eV_per_atom": 0.92, "unenhanced_sommerfeld_coefficient_mJ_per_K2_per_mol_of_atoms": 2.17, "density_g_per_cm3": 8.01, "volume_Å3_per_atom": 15.79, "magnetic_order": "ferromagnetic", "kind_of_order_is_decided_in_this_method": false, "net_moment_μB_per_formula_unit": 0.88, "dimensions_of_bonding": 3, "is_polar": false, "nearest_neighbours_Å": {"Ru–Cu": 2.55, "Sc–Ru": 2.98}, "neighbours": {"Sc": "9 Ru (6 at 2.98 and 3 at 3.02 Å), 3 Cu at 3.01 Å and 4 Sc (1 at 3.05 and 3 at 3.16 Å)", "Ru": "2 Cu at 2.55 Å, 4 Ru at 2.56 Å and 6 Sc (4 at 2.98 and 2 at 3.02 Å) [icosahedron]", "Cu": "6 Ru at 2.55 Å and 6 Sc at 3.01 Å [icosahedron]"}, "lowest_mixture_of_other_formulas": [{"formula": "ScRu2", "space_group": "P6_3/mmc", "share_of_atoms": 0.571, "formation_energy_eV_per_atom": -0.404, "structure_is_from": "the Materials Project"}, {"formula": "Sc6Ru5Cu", "space_group": "Immm", "share_of_atoms": 0.286, "formation_energy_eV_per_atom": -0.565, "structure_is_from": "Alexandria"}, {"formula": "Cu", "share_of_atoms": 0.143}], "energy_above_that_mixture_meV_per_atom": 55}, "structure": {"cell": {"a": 5.128, "c": 12.475}, "sites": [["Sc", "6c", 0, 0, 0.3776], ["Ru", "9d", 0.5, 0, 0.5], ["Cu", "3a", 0, 0, 0]], "relaxed_in": "r²SCAN", "before_relaxation": {"source": "a calculated one from the Alexandria database", "space_group": "R-3m", "cell": {"a": 5.172, "c": 12.548}, "sites": [["Sc", "6c", 0, 0, 0.3775], ["Ru", "9d", 0.5, 0, 0.5], ["Cu", "3a", 0, 0, 0]]}}, "notes_on_the_results": {"notes": ["The magnetic order is undecided, since the lowest states are too close to rank with confidence. DFT often gives a metal weak moments that the real one lacks, so this one's may not be real."]}, "run_times": {"relaxation_and_ground_state": ["The learned potential PET-MAD, first guess at the structure, which DFT may not use (6 atoms): 13 s on 4 vCPUs (AMD EPYC).", "r²SCAN single point, 9 runs: from 8 s (6 atoms, 98 k-points, spin-polarised) to 26 s (12 atoms, 242 k-points, spin-polarised, light settings) on 4 vCPUs (AMD EPYC), summing to 2.2 min.", "r²SCAN single point, 2 runs (12 atoms, spin-polarised): 12 s (242 k-points, light settings) and 18 s (512 k-points) on 16 vCPUs (AMD EPYC).", "r²SCAN relaxation (6 atoms, 432 k-points, spin-polarised, 5 steps): 11 s on 16 vCPUs (AMD EPYC).", "r²SCAN single point, 2 runs (12 atoms, spin-polarised, light settings): 62 s (256 k-points) and 64 s (216 k-points) on 16 vCPUs (AMD EPYC).", "r²SCAN single point with band energies (6 atoms, 1,024 k-points, bands at 247 k-points, spin-polarised): 18 s on 16 vCPUs (AMD EPYC).", "Together these used 59 vCPU-minutes."]}}